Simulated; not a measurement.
{"formula": "Rh2InGa", "space_group": "P4/mmm", "property": "electric field gradients and quadrupole couplings", "method": {"name": "r²SCAN", "program": "dft", "known_error": "In our tests on 74 crystals, 83 quadrupole couplings of various elements lay typically 10% from the measured ones, and within 25% four times in five, though small ones can be far off."}, "notes": ["The gradients are for atoms at rest. Vzz is the tensor's principal value of largest size. A coupling is the size of eQVzz/h, for the isotope's tabulated quadrupole moment Q (Stone, IAEA, INDC(NDS)-0833, 2021).", "Spin–orbit coupling is left out, which can move the gradients at and beside In. In our tests it moved some heavy elements' by next to nothing, and Bi's in Bi₂Se₃ by over half."], "caution": "Some of these results are doubtful; see the notes after them.", "values": {"sites": {"Rh": {"Vzz_1e21_V_per_m2": -2.1, "asymmetry": 0.97}, "In": {"Vzz_1e21_V_per_m2": -3.56, "asymmetry": 0.0, "isotope": "115In", "quadrupole_coupling_size_MHz": 66.5, "highest_NQR_line_MHz": 11.1}, "Ga": {"Vzz_1e21_V_per_m2": -0.38, "asymmetry": 0.0, "Vzz_axis": "along c", "isotope": "69Ga", "quadrupole_coupling_size_MHz": 1.57, "highest_NQR_line_MHz": 0.787}}}, "structure": {"cell": {"a": 4.309, "c": 3.246}, "sites": [["Rh", "2e", 0, 0.5, 0.5], ["In", "1a", 0, 0, 0], ["Ga", "1c", 0.5, 0.5, 0]], "relaxed_in": "r²SCAN", "starting_structure": "a calculated one from the Alexandria database"}, "ground_state": {"method": "r²SCAN", "program": "dft", "energy_above_hull_meV_per_atom": 69, "magnetic_order": "none"}, "notes_on_the_results": {"notes": ["By Löwdin's projections, Ga's p orbital along the axis of Vzz holds 0.72 electrons, and the two across it 0.71 each on average. These counts move charge from anions to cations, so they compare only between sites with like neighbours, and to about 0.03 electron. In our tests an imbalance of under 0.2 electron followed the gradient poorly.", "At Rh and In, a coarser mesh of k-points may change the gradient by up to a quarter, or by 0.04 × 10²¹ V/m² where it is small.", "Where the asymmetry is near 1, Vzz's sign and axis say little.", "The remaining notes are on the crystal's structure and ground state.", "Another structure of this formula, one from Alexandria in space group P4/mmm too but with its atoms arranged differently, lies 60 meV per atom below the crystal."]}, "run_times": {"this_property": ["r²SCAN single point with electric field gradients (4 atoms, 16,224 k-points): 21 s on 16 vCPUs (Intel Xeon).", "r²SCAN single point with electric field gradients (4 atoms, 6,400 k-points): 47 s on 4 vCPUs (Intel Xeon).", "r²SCAN single point (4 atoms, 3,388 k-points): 25 s on 4 vCPUs (Intel Xeon).", "Together these used 10 vCPU-minutes."]}}